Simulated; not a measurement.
{"formula": "YbPdPb", "space_group": "P-62m", "property": "relaxed structure and formation energy", "method": {"name": "r²SCAN", "program": "our DFT code", "known_error": "On alloys and other crystals with few anions or none in our tests, it missed measured formation enthalpies by 0.05 eV per atom and volumes by 1.5% on average."}, "notes": ["A learned potential took the relaxation's first steps, and DFT finished it. No distortion of lower symmetry was looked for, except any that an order of spins or orbitals brings, so the crystal may be unstable against one.", "The hull is built from a list of measured and predicted phases of these elements, in the same method. Most of those were relaxed by a learned potential and then loosely by DFT, which in a few left the potential's cell as it was.", "In our tests the cohesive energies of 22 transition metals missed by 0.4 eV per atom on average, and a compound carries its elements' errors in proportion.", "Without spin–orbit coupling, which lowers free atoms of Tl, Pb, Bi and Po, the cohesive energy is too high.", "The states at the Fermi level are averaged over about 0.1 eV.", "A label such as Pd1 counts that element's sites, in the structure's order.", "The formation energy is relative to fcc Yb, fcc Pd (ferromagnetic in r²SCAN, unlike the real metal; the moments lower that metal by about 10 meV per Pd atom) and fcc Pb.", "r²SCAN binds trivalent Yb too weakly, by about 0.6 eV for each Yb atom beyond its usual error, and divalent YbCl₂ by 0.4, in our tests against measurement. It also puts Yb's filled 4f levels too high, which narrows the gap of a compound of divalent Yb or closes it."], "structure": {"cell": {"a": 7.887, "c": 3.788}, "sites": [["Yb", "3f", 0.3979, 0, 0], ["Pd", "1a", 0, 0, 0], ["Pd", "2d", "1/3", "2/3", 0.5], ["Pb", "3g", 0.7282, 0, 0.5]], "relaxed_in": "r²SCAN", "before_relaxation": {"source": "a calculated one from the Materials Project", "space_group": "P-62m", "cell": {"a": 7.804, "c": 4.02}, "sites": [["Yb", "3f", 0.4058, 0, 0], ["Pd", "1a", 0, 0, 0], ["Pd", "2d", "1/3", "2/3", 0.5], ["Pb", "3g", 0.7369, 0, 0.5]]}}, "values": {"formation_energy_eV_per_atom": -0.738, "energy_above_hull_meV_per_atom": 0, "cohesive_energy_eV_per_atom": 3.72, "band_gap_eV": 0.0, "states_at_fermi_level_per_eV_per_atom": 1.0, "unenhanced_sommerfeld_coefficient_mJ_per_K2_per_mol_of_atoms": 2.36, "density_g_per_cm3": 11.88, "volume_Å3_per_atom": 22.68, "magnetic_order": "none", "formation_energy_with_spin_orbit_eV_per_atom": -0.753, "band_gap_with_spin_orbit_eV": 0.0, "states_at_fermi_level_with_spin_orbit_per_eV_per_atom": null, "dimensions_of_bonding": 3, "is_polar": false, "nearest_neighbours_Å": {"Pd–Pb": 2.86, "Yb–Pd": 3.07}, "neighbours": {"Yb": "5 Pd (4 at 3.07 and 1 at 3.14 Å) and 6 Pb (2 at 3.22 and 4 at 3.36 Å)", "Pd1": "6 Pb at 2.86 Å and 3 Yb at 3.14 Å", "Pd2": "3 Pb at 2.90 Å and 6 Yb at 3.07 Å", "Pb": "4 Pd (2 at 2.86 and 2 at 2.90 Å) and 6 Yb (2 at 3.22 and 4 at 3.36 Å)"}, "shortest_distances_of_other_pairs_Å": {"Pb–Pb": 3.71, "Yb–Yb": 3.79, "Pd–Pd": 3.79}, "lowest_mixture_of_other_formulas": [{"formula": "Yb2Pd2Pb", "space_group": "P4/mbm", "share_of_atoms": 0.556, "formation_energy_eV_per_atom": -0.795, "structure_is_by_analogy": true}, {"formula": "YbPdPb2", "space_group": "Cmcm", "share_of_atoms": 0.444, "formation_energy_eV_per_atom": -0.54, "structure_is_by_analogy": true}], "energy_above_that_mixture_meV_per_atom": -56}, "notes_on_the_results": {"notes": ["The values with spin–orbit coupling rest on a further run, with no atom moved. All the others leave it out. In our tests on six compounds, our DFT code and VASP differed by 0.01 eV per atom on average in the coupling's effect on the formation energy. The states vary steeply with energy near the Fermi level, so their average can be far from the density at that level itself.", "Learned potentials relaxed some other structures of this formula and put them higher, and DFT didn't calculate them, so one may still be lower. The nearest are in space groups Pnma and Imm2, and are estimated to lie about 10 and 25 meV per atom higher.", "The relaxed crystal is itself among the listed phases, one from the Materials Project, and the Materials Project or the COD lists a sample in its space group.", "This is the lowest state found from eight collinear starts. With the two compared states relaxed and with the full k-points, this state lies 0.4 meV per Yb below parallel spins."]}, "run_times": {"relaxation_and_ground_state": ["Our DFT code, r²SCAN single point, 9 runs (9 atoms): from 23 s (250 k-points, light settings) to 2.3 min (54 k-points, spin-polarised) on 4 vCPUs (AMD EPYC), summing to 9.0 min.", "Our DFT code, r²SCAN single point, 7 runs (spin-polarised): from 63 s (18 atoms, 5×5×5 k-mesh, light settings) to 5.0 min (18 atoms, 162 k-points, light settings) on 16 vCPUs (AMD EPYC), summing to 19 min.", "Our DFT code, r²SCAN relaxation, 2 runs (9 atoms): 1.9 min (250 k-points, 5 steps) and 3.7 min (225 k-points, 10 steps) on 4 vCPUs (AMD EPYC).", "Our DFT code, r²SCAN relaxation, 2 runs (9 atoms, 637 k-points, 5 steps): 75 s and 7.8 min (spin-polarised) on 16 vCPUs (AMD EPYC).", "Our DFT code, r²SCAN single point with band energies (9 atoms, 275 k-points, bands at 128 k-points): 33 s on 16 vCPUs (AMD EPYC).", "Our DFT code, r²SCAN single point with density of states (9 atoms, 128 k-points, 1,024-point k-mesh for the density of states): 56 s on 4 vCPUs (AMD EPYC).", "Our DFT code, r²SCAN+SOC single point with density of states (9 atoms, 128 k-points, 1,024-point k-mesh for the density of states): 1.9 min on 16 vCPUs (AMD EPYC).", "Together these used 9.1 vCPU-hours."]}}